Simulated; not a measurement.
{"formula": "VSb3(PO4)6", "space_group": "P1", "property": "Bader charges", "method": {"name": "r²SCAN+U (U = 1 eV on V), with Bader's analysis of the density", "program": "our DFT code", "known_error": "In our tests on over 100 crystals, our DFT code's and VASP's mean charges of an element differed by 0.01 e in the median, and by about 0.3 e at most, in perchlorates, where our DFT code's match a calculation with all the electrons."}, "notes": ["Sites are numbered by element in the order of the structure's list, and are given only where an element's atoms differ by 0.05 e or more.", "A Bader charge is not an oxidation state: in a salt it's usually smaller, and in an alloy it also counts how the atoms share the space.", "Our own script averages the atoms' charges, and gives any maximum of the density on a bond between two like atoms of a non-metal or metalloid to those atoms.", "The values leave out spin–orbit coupling.", "The remaining notes are on the crystal's structure and ground state.", "In our tests on oxides, the gap in r²SCAN with a U missed measured ones by 0.5 eV on average, and was about as often too wide as too narrow.", "r²SCAN+U can choose the wrong magnetic order, or give one to a crystal that really has none.", "With a U, an order of the d orbitals can distort a crystal far more than it really does."], "caution": "The crystal's structure or ground state is in some doubt; see the notes after the results.", "structure": {"cell": {"a": 8.294, "b": 8.297, "c": 8.869, "alpha": 117.85, "beta": 90.01, "gamma": 119.97}, "sites": [["V", "1a", 0, 0, 0], ["Sb", "1a", 0.207, 0.4169, 0.6265], ["Sb", "1a", 0.5064, 0.0146, 0.5234], ["Sb", "1a", 0.7136, 0.4292, 0.1452], ["P", "1a", 0.1026, 0.5003, 0.3243], ["P", "1a", 0.3151, 0.2146, 0.8228], ["P", "1a", 0.3944, 0.2181, 0.3231], ["P", "1a", 0.6065, 0.9228, 0.8233], ["P", "1a", 0.8215, 0.9262, 0.3225], ["P", "1a", 0.8972, 0.5049, 0.8224], ["O", "1a", 0.0174, 0.0939, 0.4777], ["O", "1a", 0.033, 0.4225, 0.7749], ["O", "1a", 0.0559, 0.3007, 0.1537], ["O", "1a", 0.0747, 0.4617, 0.4807], ["O", "1a", 0.1182, 0.1014, 0.8429], ["O", "1a", 0.2429, 0.0915, 0.15], ["O", "1a", 0.3156, 0.6946, 0.3733], ["O", "1a", 0.3365, 0.0354, 0.6746], ["O", "1a", 0.3484, 0.3841, 0.7747], ["O", "1a", 0.3763, 0.0557, 0.3737], ["O", "1a", 0.3811, 0.4014, 0.4774], ["O", "1a", 0.3889, 0.7389, 0.7761], ["O", "1a", 0.4806, 0.3534, 0.9989], ["O", "1a", 0.6022, 0.342, 0.3103], ["O", "1a", 0.6365, 0.9748, 0.6745], ["O", "1a", 0.6433, 0.1258, 0.9992], ["O", "1a", 0.6765, 0.9942, 0.3726], ["O", "1a", 0.6967, 0.3352, 0.6737], ["O", "1a", 0.7372, 0.7055, 0.3097], ["O", "1a", 0.7399, 0.859, 0.8425], ["O", "1a", 0.8481, 0.9055, 0.1501], ["O", "1a", 0.8699, 0.5141, 0.9981], ["O", "1a", 0.9664, 0.5717, 0.3103], ["O", "1a", 0.9825, 0.7221, 0.8435]], "relaxed_in": "r²SCAN+U (U = 1 eV on V)", "starting_structure": "a calculated one from the Alexandria database"}, "values": {"mean_charges_e": {"V": 2.12, "Sb": 3.29, "P": 3.91, "O": -1.48}, "charges_of_unlike_sites_e": {"O1": -1.47, "O2": -1.46, "O3": -1.52, "O4": -1.47, "O5": -1.48, "O6": -1.51, "O7": -1.47, "O8": -1.48, "O9": -1.46, "O10": -1.47, "O11": -1.47, "O12": -1.46, "O13": -1.48, "O14": -1.45, "O15": -1.47, "O16": -1.48, "O17": -1.47, "O18": -1.47, "O19": -1.45, "O20": -1.49, "O21": -1.52, "O22": -1.48, "O23": -1.45, "O24": -1.49}, "mean_basin_volumes_Å3": {"V": 7.7, "Sb": 8.5, "P": 2.8, "O": 15.8}}, "ground_state": {"method": "r²SCAN+U", "program": "our DFT code", "energy_above_hull_meV_per_atom": 0, "magnetic_order": "ferromagnetic", "kind_of_order_is_decided_in_this_method": false}, "notes_on_the_results": {"notes": ["The basins leave out 4% of the cell, where the density is under 0.001 electrons per bohr³.", "The remaining notes are on the crystal's structure and ground state.", "The crystal's structure is within 0.1 Å of space group R3.", "The crystal's relaxation began in space group R3 with 34 atoms in the primitive cell, and didn't keep that symmetry.", "The magnetic order is undecided, since the lowest states are too close to rank with confidence. The spins lie 8.3 Å or more apart and hardly couple, so they would be paramagnetic at all but the lowest temperatures."]}, "run_times": {"this_property": ["Our DFT code, r²SCAN+U single point with Bader charges (34 atoms, 90 k-points, spin-polarised): 1.9 min on 16 vCPUs (AMD EPYC)."]}}